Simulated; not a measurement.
{"material": "amorphous W₆₄Si₃₆", "family": "amorphous metals", "design": {"base": "W", "second": "Si", "second_percent": 36, "third": null, "third_percent": 0, "fourth": null, "fourth_percent": 0}, "nominal_atomic_percent": {"Si": 36.0, "W": 64.0}, "method": "One cell of this glass, which learned potentials quenched from the melt and DFT then relaxed. One cell's values scatter about the glass's. So fast a quench leaves more disorder than a real glass has, and the composition may really crystallise or unmix. VASP then calculated the cells in r²SCAN at one k-point, without spin. A cell counts as relaxed if no force is over 0.15 eV/Å. For the moduli, our DFT code relaxed the atoms of this cell further, to a tolerance of 0.01 eV/Å, in r²SCAN at one k-point, at VASP's volume and with spin treated as in VASP. No atom moved by more than 0.05 Å. Our DFT code then relaxed the atoms again under each of six strains, at ±1%. A cell gives no moduli if an atom then moves by over 0.15 Å. One k-point is coarse for a metal, so a finer mesh could move the moduli either way. The moduli are Voigt's averages, an upper bound. Neighbours are counted within the mean of their solid-angle shells, and their means are over the atoms. The mean bond length averages each kind of bond's median. The formation energy is from the elements' crystals and molecules, whose runs had their own cutoff and k-meshes, with no correction.", "check_against_measurements": {"summary": "Against measurements on amorphous metals, this method's mean error, and its root-mean-square error in a change, were: density 3% high and 9% (31 cases); Young's modulus 9% low and 17% (58 cases, and 2 with no value). Over amorphous materials of all sorts, they were 1% high and 2% for 50 bond lengths, and 1% high and 13% for 53 coordination numbers. No formation energy or thermal conductivity was compared. Magnetisations were compared almost only for alloys rich in Fe, Co and Ni. The spins start parallel, so a dilute alloy can keep a moment here and really be no ferromagnet, as Co₄₅Y₅₅ did, with 0.12 T. Moduli for which DFT relaxed the atoms under strain, as here, weren't compared with measurements. In those that were, a learned potential proposed how the atoms shift, which relaxes them less fully, and so gives stiffer values. So this record's method is probably further below measured moduli, on average, than that comparison shows.", "properties": {"density": {"bar": "missed, with an error in a change of 9%, against a bar of 5.5% and 80% for predicting no change", "least_change_taken_as_resolved": "10%"}, "Young's modulus": {"bar": "unchecked", "least_change_taken_as_resolved": "22%"}}}, "atoms_in_the_cell": {"Si": 36, "W": 64}, "density_g_per_cm3": 14.175, "youngs_modulus_gpa": 198.687, "mean_coordination": 12.16, "mean_bond_length_angstrom": 2.775, "formation_energy_ev_per_atom": 0.118, "bulk_modulus_gpa": 243.277, "shear_modulus_gpa": 72.839, "failures": [], "structure_from_the_learned_potential": {"cubic_cell_side_angstrom": 11.429, "positions_angstrom": {"Si": [[9.834, 5.579, 2.219], [9.328, 11.308, 3.284], [4.212, 5.935, 0.982], [1.362, 11.332, 0.42], [0.566, 9.106, 11.025], [1.975, 3.411, 8.483], [0.256, 3.075, 9.974], [3.623, 8.709, 4.318], [11.015, 3.3, 4.045], [7.756, 7.207, 5.375], [1.014, 6.341, 6.632], [4.431, 11.314, 8.806], [4.662, 2.38, 8.873], [1.542, 10.48, 7.003], [5.15, 6.847, 4.304], [10.567, 9.614, 7.206], [6.45, 2.984, 4.246], [11.275, 9.884, 3.581], [10.102, 2.68, 1.089], [1.6, 1.727, 4.672], [4.14, 8.432, 1.95], [0.758, 6.675, 10.523], [9.777, 7.44, 8.832], [8.714, 5.41, 10.071], [7.261, 4.293, 2.347], [3.776, 3.693, 5.416], [5.632, 9.472, 7.463], [8.149, 9.644, 0.031], [10.554, 2.272, 6.64], [10.363, 4.652, 6.362], [8.473, 1.122, 10.187], [1.038, 5.104, 1.717], [3.607, 3.14, 1.397], [8.909, 1.009, 5.357], [6.268, 10.945, 1.082], [7.125, 1.742, 8.389]], "W": [[8.83, 5.041, 4.417], [0.731, 8.305, 8.523], [2.833, 7.841, 11.303], [5.568, 2.262, 6.493], [4.685, 10.619, 2.975], [4.194, 1.674, 4.103], [2.17, 10.786, 4.516], [4.413, 8.762, 9.464], [8.706, 2.426, 3.212], [8.472, 0.665, 1.136], [6.163, 4.995, 5.72], [11.19, 0.04, 5.598], [1.907, 9.591, 2.096], [4.801, 6.254, 9.986], [5.026, 3.778, 10.944], [1.218, 3.715, 6.174], [7.684, 9.441, 2.579], [7.291, 7.501, 9.605], [10.856, 0.764, 10.681], [6.172, 9.081, 4.952], [9.37, 3.148, 8.92], [3.997, 10.719, 0.095], [2.812, 0.893, 2.109], [5.602, 6.953, 7.341], [7.004, 11.363, 6.644], [10.347, 9.944, 1.262], [6.804, 5.763, 0.347], [2.692, 6.532, 8.461], [8.989, 9.818, 5.213], [8.343, 5.759, 7.47], [10.186, 7.26, 6.226], [9.312, 0.285, 7.914], [5.895, 1.994, 1.906], [0.215, 7.445, 1.666], [2.041, 10.542, 9.44], [4.102, 4.499, 7.769], [5.916, 1.253, 10.66], [2.174, 3.797, 3.439], [0.052, 0.939, 2.556], [6.827, 10.474, 9.515], [8.157, 3.125, 6.38], [6.841, 0.345, 4.006], [2.362, 4.686, 10.551], [8.95, 7.387, 0.65], [3.316, 8.695, 6.858], [5.942, 8.418, 0.365], [2.613, 6.703, 2.872], [6.618, 4.337, 8.829], [11.284, 5.357, 8.6], [7.811, 3.327, 0.054], [9.741, 7.818, 3.511], [3.139, 6.071, 5.507], [1.177, 2.748, 0.841], [8.029, 8.807, 7.432], [7.216, 6.791, 2.884], [4.473, 11.044, 5.854], [0.604, 1.187, 8.275], [2.769, 1.586, 10.443], [10.706, 4.904, 11.426], [0.233, 5.747, 4.207], [4.805, 4.616, 3.089], [3.069, 1.492, 7.117], [9.873, 9.836, 9.67], [1.137, 8.144, 4.749]]}}, "structure_relaxed_by_dft": {"cubic_cell_side_angstrom": 11.439, "positions_angstrom": {"Si": [[9.872, 5.667, 2.253], [9.347, 11.294, 3.278], [4.52, 6.214, 1.125], [1.225, 11.355, 0.366], [0.592, 9.048, 10.977], [2.03, 3.333, 8.504], [0.239, 3.149, 9.938], [3.741, 8.683, 4.331], [11.073, 3.16, 4.013], [7.811, 7.173, 5.359], [1.031, 6.384, 6.609], [4.368, 11.369, 8.857], [4.563, 2.493, 8.934], [1.48, 10.439, 6.986], [5.26, 6.806, 4.296], [10.597, 9.734, 7.174], [6.512, 3.025, 4.242], [11.288, 9.961, 3.811], [10.154, 2.787, 1.25], [1.715, 1.691, 4.574], [4.064, 8.494, 1.933], [0.762, 6.636, 10.511], [9.734, 7.478, 8.793], [8.773, 5.421, 9.975], [7.384, 4.274, 2.299], [3.708, 3.657, 5.383], [5.575, 9.486, 7.442], [8.132, 9.687, 0.018], [10.467, 2.39, 6.83], [10.379, 4.717, 6.366], [8.387, 0.975, 10.16], [1.134, 5.166, 1.623], [3.586, 3.119, 1.48], [8.938, 1.005, 5.391], [6.235, 10.96, 0.952], [7.062, 1.726, 8.379]], "W": [[8.853, 5.004, 4.41], [0.676, 8.333, 8.506], [2.828, 7.761, 11.318], [5.488, 2.211, 6.458], [4.767, 10.606, 2.946], [4.235, 1.714, 4.003], [2.167, 10.685, 4.52], [4.392, 8.728, 9.463], [8.721, 2.383, 3.233], [8.459, 0.616, 1.136], [6.135, 4.949, 5.803], [11.305, 0.343, 5.701], [1.835, 9.624, 2.051], [4.802, 6.182, 10.036], [5.172, 3.824, 11.287], [1.188, 3.63, 6.185], [7.654, 9.501, 2.532], [7.271, 7.488, 9.615], [10.716, 0.983, 10.806], [6.252, 9.044, 4.952], [9.308, 3.121, 8.961], [3.864, 10.7, 0.159], [2.735, 0.863, 2.103], [5.598, 6.943, 7.369], [6.981, 11.362, 6.646], [10.41, 9.88, 1.229], [6.942, 5.712, 0.298], [2.681, 6.544, 8.478], [9.01, 9.867, 5.239], [8.313, 5.752, 7.452], [10.243, 7.373, 6.232], [9.269, 0.287, 7.953], [5.982, 2.013, 1.89], [0.208, 7.457, 1.675], [2.011, 10.592, 9.428], [4.07, 4.524, 7.683], [5.874, 1.305, 10.631], [2.151, 3.814, 3.414], [0.052, 0.925, 2.574], [6.726, 10.468, 9.527], [8.116, 3.099, 6.359], [6.861, 0.354, 4.026], [2.344, 4.632, 10.56], [8.933, 7.456, 0.655], [3.28, 8.671, 6.911], [5.928, 8.439, 0.424], [2.684, 6.691, 2.859], [6.572, 4.257, 8.824], [11.228, 5.408, 8.614], [7.991, 3.2, 0.041], [9.783, 7.895, 3.559], [3.194, 6.073, 5.528], [1.187, 2.795, 0.804], [7.972, 8.776, 7.428], [7.343, 6.822, 2.785], [4.485, 11.025, 5.78], [0.566, 1.178, 8.345], [2.781, 1.571, 10.482], [10.67, 4.946, 0.035], [0.195, 5.639, 4.218], [4.9, 4.615, 3.058], [3.06, 1.437, 7.105], [9.856, 9.807, 9.687], [1.217, 8.029, 4.575]]}}, "run_times": ["tight r²SCAN relaxation in our DFT code, 6 runs (100 atoms): 18 to 35 s each on 16 vCPUs (AMD EPYC, Intel Xeon).", "r²SCAN relaxations in our DFT code at a strain of each sign, 16 runs (100 atoms): 37 to 188 s each on 16 vCPUs (AMD EPYC, Intel Xeon)."]}